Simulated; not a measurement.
{"formula": "Cu2MgMn3O8", "space_group": "P4_332", "property": "relaxed structure and formation energy", "method": {"name": "r²SCAN", "program": "dft", "known_error": "On oxides and halides in our tests, it missed measured formation enthalpies by 0.07 eV per atom and volumes by 1% on average. Its competing phases and elements may have used any of our builds. Put on one zero, their energies agreed within 0.13 meV per atom in nine of ten, but about one magnetic run in fifty ended in another state."}, "notes": ["A learned potential took the relaxation's first steps, and DFT finished it. No distortion of lower symmetry was looked for, except any that an order of spins or orbitals brings, so the crystal may be unstable against one.", "The hull is built from a list of measured and predicted phases of these elements, in the same method. Most of those were relaxed by a learned potential and then loosely by DFT, which in a few left the potential's cell as it was.", "In our tests the cohesive energies of 22 transition metals missed by 0.4 eV per atom on average, and a compound carries its elements' errors in proportion.", "A label such as O1 counts that element's sites, in the structure's order.", "r²SCAN binds monovalent Cu in oxides too weakly against divalent Cu and the metal, by about 0.1 eV for each Cu atom in our test against measurement. So it makes Cu₂O unstable against CuO and Cu, though the real one is stable.", "r²SCAN can choose the wrong magnetic order, or give one to a crystal that really has none."], "caution": "Some of these results are doubtful; see the notes after them.", "structure": {"cell": {"a": 8.253}, "sites": [["Cu", "8c", 0.5067, 0.5067, 0.5067], ["Mg", "4a", 0.125, 0.125, 0.125], ["Mn", "12d", 0.125, 0.6197, 0.6303], ["O", "8c", 0.3661, 0.3661, 0.3661], ["O", "24e", 0.0993, 0.8758, 0.107]], "relaxed_in": "r²SCAN", "before_relaxation": {"source": "a calculated one from the Materials Project", "space_group": "P4_332", "cell": {"a": 8.455}, "sites": [["Cu", "8c", 0.5068, 0.5068, 0.5068], ["Mg", "4a", 0.125, 0.125, 0.125], ["Mn", "12d", 0.125, 0.6214, 0.6286], ["O", "8c", 0.3666, 0.3666, 0.3666], ["O", "24e", 0.1032, 0.8781, 0.1099]]}}, "values": {"formation_energy_eV_per_atom": -1.882, "energy_above_hull_meV_per_atom": 0, "cohesive_energy_eV_per_atom": 4.88, "band_gap_eV": 0.51, "gap_is_direct": true, "least_direct_gap_eV": 0.51, "density_g_per_cm3": 5.25, "volume_Å3_per_atom": 10.04, "magnetic_order": "ferromagnetic", "kind_of_order_is_decided_in_this_method": true, "net_moment_μB_per_formula_unit": 9.0, "dimensions_of_bonding": 3, "is_polar": false, "nearest_neighbours_Å": {"Mn–O": 1.9, "Cu–O": 1.98, "Mg–O": 2.07}, "neighbours": {"Cu": "4 O (3 at 1.98 and 1 at 2.01 Å) [CuO₄ tetrahedron, angles 106 to 113°]", "Mg": "6 O at 2.07 Å [MgO₆ octahedron, angles 80 to 102°]", "Mn": "6 O (2 at 1.90, 2 at 1.92 and 2 at 1.95 Å) [MnO₆ octahedron, angles 83 to 97°]", "O1": "3 Mn at 1.95 Å and 1 Cu at 2.01 Å", "O2": "2 Mn at 1.90 and 1.92 Å, 1 Cu at 1.98 Å and 1 Mg at 2.07 Å"}, "shortest_distances_of_other_pairs_Å": {"Mn–Mn": 2.89, "Mg–Mn": 2.95, "Cu–Mg": 3.37, "Cu–Cu": 3.38, "Cu–Mn": 3.43}, "lowest_mixture_of_other_formulas": [{"formula": "Mg2Mn3O8", "space_group": "R-3m", "share_of_atoms": 0.464, "formation_energy_eV_per_atom": -2.356, "structure_is_by_analogy": true}, {"formula": "Cu3Mn3O8", "space_group": "P4_32_12", "share_of_atoms": 0.25, "formation_energy_eV_per_atom": -1.53, "structure_is_from": "the Materials Project"}, {"formula": "Cu3MnO4", "space_group": "Pnnm", "share_of_atoms": 0.143, "formation_energy_eV_per_atom": -1.161, "structure_is_from": "our own calculations"}, {"formula": "CuMnO2", "space_group": "C2/m", "share_of_atoms": 0.143, "formation_energy_eV_per_atom": -1.519, "structure_is_from": "the Materials Project"}], "energy_above_that_mixture_meV_per_atom": -23}, "measured": ["Measured on CuMg0.5Mn1.5O4 (alloy, spinel, Fd-3m): saturation moment per atom 0.489 μB (4.2 K, treated at 900 C in O2, cooled very slowly).", "Measured on CuMg0.5Mn1.5O4 (alloy, spinel, Fd-3m): saturation moment per atom 0.399 μB (4.2 K, treated at 900 C in O2, furnace cooled)."], "notes_on_the_results": {"notes": ["Through its 4 O, Cu shares corners with 3 Mg and 9 Mn. Through its 6 O, Mg shares edges with 6 Mn, and corners with 6 Cu. Through its 6 O, Mn shares edges with 2 Mg and 4 Mn, and corners with 6 Cu.", "The formation energy is relative to fcc Cu, hcp Mg, antiferromagnetic δ-Mn (lower in r²SCAN than its usual form) and O₂ molecules.", "Learned potentials relaxed some other structures of this formula and put them higher, and DFT didn't calculate them. The nearest are in space groups C2/m and P-1, and are estimated to lie about 100 and 105 meV per atom higher.", "The relaxed crystal is itself among the listed phases, one from the Materials Project, and the Materials Project or the COD lists a sample in its space group.", "The band gap is direct, at a point near k = (0.11, 0, 0). Both edges of the gap belong to the majority spin. Here k is in the reciprocal axes of the conventional cell.", "Without a U, the gap in r²SCAN of a compound with moments on an open d shell can be several times too narrow."]}, "run_times": {"relaxation_and_ground_state": ["The learned potential PET-OMat, first guess at the structure, which DFT may not use (56 atoms): 13 s on 4 vCPUs (AMD EPYC).", "r²SCAN single point, 15 runs (spin-polarised): from 16 s (56 atoms, 32 k-points, light settings) to 3.3 min (112 atoms, 64 k-points) on 16 vCPUs, summing to 13 min.", "r²SCAN single point (56 atoms, 32 k-points, light settings): 47 s on 4 vCPUs (Intel Xeon).", "r²SCAN relaxation (56 atoms, 32 k-points, spin-polarised, 6 steps): 25 s on 16 vCPUs (AMD EPYC).", "r²SCAN single point with band energies, 4 runs (56 atoms, 128 k-points, spin-polarised): from 53 s (bands at 19 k-points) to 1.8 min (bands at 12 k-points) on 16 vCPUs, summing to 5.4 min.", "Together these used 5.0 vCPU-hours."]}}